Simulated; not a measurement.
{"formula": "C4H10Cl4S2Te", "space_group": "P2_1", "property": "Bader charges", "method": {"name": "r²SCAN+rVV10, with Bader's analysis of the density", "program": "our DFT code", "known_error": "In our tests on over 100 crystals, our DFT code's and VASP's mean charges of an element differed by 0.01 e in the median, and by about 0.3 e at most, in perchlorates, where our DFT code's match a calculation with all the electrons."}, "notes": ["Sites are numbered by element in the order of the structure's list, and are given only where an element's atoms differ by 0.05 e or more.", "A Bader charge is not an oxidation state: in a salt it's usually smaller, and in an alloy it also counts how the atoms share the space.", "Our own script averages the atoms' charges, and gives any maximum of the density on a bond between two like atoms of a non-metal or metalloid to those atoms.", "The values leave out spin–orbit coupling.", "The remaining notes are on the crystal's structure and ground state.", "In a crystal of molecules, the gap in r²SCAN+rVV10 was typically 35 to 45% narrower than by G₀W₀ in our tests.", "With spin–orbit coupling a gap in r²SCAN+rVV10 is usually too narrow, so it needn't be nearer the real one than the gap without."], "structure": {"cell": {"a": 7.295, "b": 11.536, "c": 7.946, "beta": 116.32}, "sites": [["C", "2a", 0.0492, 0, 0.2597], ["C", "2a", 0.3227, 0.7367, 0.1637], ["C", "2a", 0.3915, 0.2149, 0.455], ["C", "2a", 0.4491, 0.0898, 0.4472], ["H", "2a", 0.0097, 0.588, 0.755], ["H", "2a", 0.0609, 0.4397, 0.731], ["H", "2a", 0.0784, 0.9767, 0.1408], ["H", "2a", 0.2285, 0.7805, 0.2188], ["H", "2a", 0.2333, 0.2338, 0.3572], ["H", "2a", 0.2898, 0.6441, 0.1492], ["H", "2a", 0.2954, 0.7738, 0.0284], ["H", "2a", 0.3983, 0.569, 0.4444], ["H", "2a", 0.4492, 0.0732, 0.3116], ["H", "2a", 0.4894, 0.2715, 0.4194], ["Te", "2a", 0.1882, 0.0974, 0.7456], ["S", "2a", 0.2815, 0.9827, 0.4733], ["S", "2a", 0.4142, 0.2661, 0.6792], ["Cl", "2a", 0.0597, 0.4503, 0.2326], ["Cl", "2a", 0.0952, 0.7137, 0.5122], ["Cl", "2a", 0.1948, 0.2279, 0.9927], ["Cl", "2a", 0.5003, 0.994, 0.9758]], "relaxed_in": "r²SCAN+rVV10", "starting_structure": "a measured one from the Crystallography Open Database"}, "values": {"mean_charges_e": {"C": -0.14, "H": 0.1, "Te": 1.67, "S": 0.04, "Cl": -0.55}, "charges_of_unlike_sites_e": {"C1": -0.16, "C2": -0.16, "C3": -0.11, "C4": -0.11, "Cl1": -0.56, "Cl2": -0.58, "Cl3": -0.51, "Cl4": -0.55}, "mean_basin_volumes_Å3": {"C": 9.8, "H": 6.0, "Te": 18.5, "S": 22.3, "Cl": 33.1}}, "ground_state": {"method": "r²SCAN+rVV10", "program": "our DFT code", "energy_above_hull_meV_per_atom": 14, "magnetic_order": "none"}, "run_times": {"this_property": ["Our DFT code, r²SCAN+rVV10 single point with Bader charges (42 atoms, 90 k-points): 35 s on 16 vCPUs (AMD EPYC)."]}}